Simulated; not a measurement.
{"formula": "CaMnSb2", "space_group": "P4/nmm", "property": "relaxed structure and formation energy", "method": {"name": "r²SCAN+rVV10", "program": "dft", "known_error": "On compounds with a large volume per atom in our tests, it missed measured formation enthalpies by 0.06 eV per atom and volumes by 1.7% on average."}, "notes": ["A learned potential took the relaxation's first steps, and DFT finished it. No distortion of lower symmetry was looked for, except any that an order of spins or orbitals brings, so the crystal may be unstable against one.", "The values with spin–orbit coupling rest on a further run, with no atom moved and the spins started along c. All the others leave it out.", "The hull is built from a list of measured and predicted phases of these elements, in the same method. Most of those were relaxed by a learned potential and then loosely by DFT, which in a few left the potential's cell as it was.", "In our tests the cohesive energies of 22 transition metals missed by 0.4 eV per atom on average, and a compound carries its elements' errors in proportion.", "The states at the Fermi level are averaged over about 0.1 eV.", "A label such as Sb1 counts that element's sites, in the structure's order.", "r²SCAN+rVV10 can give a metal moments that are too large, or that the real one lacks, and can choose the wrong order."], "caution": "Some of these results are doubtful; see the notes after them.", "values": {"formation_energy_eV_per_atom": -0.694, "energy_above_hull_meV_per_atom": 0, "cohesive_energy_eV_per_atom": 3.51, "band_gap_eV": 0.0, "states_at_fermi_level_per_eV_per_atom": 0.15, "unenhanced_sommerfeld_coefficient_mJ_per_K2_per_mol_of_atoms": 0.36, "density_g_per_cm3": 5.49, "volume_Å3_per_atom": 25.6, "magnetic_order": "antiferromagnetic", "kind_of_order_is_decided_in_this_method": true, "net_moment_μB_per_formula_unit": 0.0, "formation_energy_with_spin_orbit_eV_per_atom": -0.694, "band_gap_with_spin_orbit_eV": 0.0, "states_at_fermi_level_with_spin_orbit_per_eV_per_atom": 0.16, "dimensions_of_bonding": 3, "is_polar": false, "nearest_neighbours_Å": {"Mn–Sb": 2.74, "Sb–Sb": 3.05, "Ca–Sb": 3.29}, "neighbours": {"Ca": "8 Sb (4 at 3.29 and 4 at 3.32 Å) and 4 Mn at 3.71 Å", "Mn": "4 Sb at 2.74 Å, 4 Mn at 3.05 Å and 4 Ca at 3.71 Å", "Sb1": "4 Sb at 3.05 Å and 4 Ca at 3.29 Å", "Sb2": "4 Mn at 2.74 Å and 4 Ca at 3.32 Å"}, "lowest_mixture_of_other_formulas": [{"formula": "Ca21Mn4Sb18", "space_group": "C2/c", "share_of_atoms": 0.512, "formation_energy_eV_per_atom": -1.117, "structure_is_from": "the Materials Project"}, {"formula": "MnSb", "space_group": "P6_3/mmc", "share_of_atoms": 0.405, "formation_energy_eV_per_atom": -0.24, "structure_is_from": "the Materials Project"}, {"formula": "Sb", "share_of_atoms": 0.083}], "energy_above_that_mixture_meV_per_atom": -25}, "measured": ["Measured on CaMnSb2 (SrZnSb2 type, Pnma): density 5.43 g/cm³ (single crystal, X-ray density, X-ray diffraction)."], "structure": {"origin_choice": 2, "cell": {"a": 4.317, "c": 10.989}, "sites": [["Ca", "2c", 0.25, 0.25, 0.2741], ["Mn", "2a", 0.75, 0.25, 0], ["Sb", "2b", 0.75, 0.25, 0.5], ["Sb", "2c", 0.25, 0.25, 0.8457]], "relaxed_in": "r²SCAN+rVV10", "before_relaxation": {"source": "a calculated one from the Materials Project", "space_group": "P4/nmm", "origin_choice": 2, "cell": {"a": 4.394, "c": 10.573}, "sites": [["Ca", "2c", 0.25, 0.25, 0.2641], ["Mn", "2a", 0.75, 0.25, 0], ["Sb", "2b", 0.75, 0.25, 0.5], ["Sb", "2c", 0.25, 0.25, 0.8504]]}}, "notes_on_the_results": {"notes": ["The formation energy is relative to fcc Ca, antiferromagnetic δ-Mn (lower in r²SCAN+rVV10 than its usual form) and rhombohedral Sb.", "Another structure of this formula, one from the Materials Project in space group Pnma, lies 3 meV per atom below the crystal, which counts as a tie, and has nearly the same volume.", "The relaxed crystal is itself among the listed phases, one from the Materials Project, and the Materials Project or the COD lists a sample in its space group.", "It has no gap, as the valence and conduction bands overlap, by at least 0.24 eV.", "With spin–orbit coupling it has no gap, as the valence and conduction bands overlap by at least 0.21 eV. Without it there is none, as they overlap by at least 0.24 eV. The two overlaps come from different k-points, so a change in them needn't all be the coupling's."]}, "run_times": {"relaxation_and_ground_state": ["r²SCAN+rVV10 single point, 3 runs (8 atoms, spin-polarised): from 15 s (64 k-points) to 34 s (256 k-points, light settings) on 4 vCPUs (AMD EPYC), summing to 77 s.", "r²SCAN+rVV10 single point, 8 runs (spin-polarised): from 9 s to 30 s (both of those: 16 atoms, 128 k-points, light settings) on 16 vCPUs (AMD EPYC), summing to 2.5 min.", "r²SCAN+rVV10 relaxation (8 atoms, 196 k-points, spin-polarised, 8 steps): 2.6 min on 4 vCPUs (Intel Xeon 6975P-C).", "r²SCAN+rVV10 relaxation (8 atoms, 196 k-points, spin-polarised, 5 steps): 44 s on 16 vCPUs (AMD EPYC).", "r²SCAN+rVV10 single point with band energies, 4 runs (8 atoms, 432 k-points, spin-polarised): from 17 s (bands at 7 k-points) to 53 s (bands at 358 k-points) on 16 vCPUs (AMD EPYC), summing to 2.1 min.", "r²SCAN+rVV10 single point with density of states (8 atoms, 147 k-points, 1,176-point k-mesh for the density of states, spin-polarised): 18 s on 16 vCPUs (AMD EPYC).", "r²SCAN+rVV10+SOC single point with density of states (8 atoms, 147 k-points, 1,176-point k-mesh for the density of states): 92 s on 16 vCPUs (AMD EPYC).", "r²SCAN+rVV10+SOC single point with band energies (8 atoms, 147 k-points, bands at 14 k-points): 72 s on 16 vCPUs (AMD EPYC).", "Together these used 2.5 vCPU-hours."]}}